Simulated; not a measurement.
{"formula": "Rb2Na2BaSb2", "space_group": "R-3m", "property": "orbital make-up of the electronic states", "method": {"name": "r²SCAN+rVV10, with Löwdin's projections of the states", "program": "our DFT code", "known_error": "In our tests on 61 crystals, our DFT code and VASP agreed within 0.05 eV on a centre and 1 point on a share nine times in ten, but another choice of orbitals often changes a share by 10 to 60% of itself, and typically moves a centre by 0.1 eV, or by 0.3 for an early metal's d and 0.7 for a metal's p."}, "notes": ["Our DFT code projects the states on free atoms' orbitals, made orthogonal by Löwdin's method, and our own script averages over energy, so counts and shares are approximate.", "A shell's centre is the mean energy of the middle 80% of its filled states, over all its element's atoms, and its marks are the means around their 10% and 90% points. Its count includes its share of the bonds, so a formally empty shell has one too.", "Energies are from the valence-band top, and states are counted down to −17 eV. A shell may have gaps between its marks, so its centre is a mean and needn't be a level. Weight in a distant band can pull a mark far out, and the centre too.", "The shares of the highest filled and the lowest empty state are means over any states that are degenerate with them. Those within 0.3 eV can differ, since a flatter band nearby can outweigh that state.", "The empty d shell of Ba is projected on for the shares, and not for the counts.", "The d shell of Ba is wide enough to take in part of the neighbours' states, so its weight in the filled states can be too high.", "These states are calculated without spin–orbit coupling, which would split Ba 5p, Rb 4p and Sb 5p.", "The remaining notes are on the crystal's structure and ground state.", "Without spin–orbit coupling, a narrow gap in r²SCAN+rVV10 of a compound of Sb, Te, Hg or Tl can be too wide as well as too narrow.", "With spin–orbit coupling a gap in r²SCAN+rVV10 is usually too narrow, so it needn't be nearer the real one than the gap without."], "caution": "Some of these results are doubtful; see the notes after them.", "values": {"filled_shells": {"Rb 4p": {"electrons_per_atom": 6.0, "centre_eV": -12.34, "lower_mark_eV": -12.6, "upper_mark_eV": -12.1}, "Ba 5p": {"electrons_per_atom": 6.0, "centre_eV": -13.64, "lower_mark_eV": -13.7, "upper_mark_eV": -13.6}, "Sb 5s": {"electrons_per_atom": 1.8, "centre_eV": -7.65, "lower_mark_eV": -7.8, "upper_mark_eV": -7.5}, "Sb 5p": {"electrons_per_atom": 4.8, "centre_eV": -0.81, "lower_mark_eV": -1.6, "upper_mark_eV": -0.2}}, "shares_within_0.3_eV_of_the_valence_band_top_percent": {"Sb 5p": 89, "Ba 5d": 3, "the rest": 8}, "shares_within_0.3_eV_of_the_conduction_band_bottom_percent": {"Sb 5s": 20, "Sb 5p": 14, "Ba 5d": 4, "the rest": 62}, "shares_of_the_highest_filled_state_percent": {"Sb 5p": 96, "the rest": 4}, "shares_of_the_lowest_empty_state_percent": {"Sb 5s": 25, "Sb 5p": 5, "Ba 5d": 2, "the rest": 68}}, "structure": {"cell": {"a": 5.499, "c": 29.662}, "sites": [["Rb", "6c", 0, 0, 0.1337], ["Na", "6c", 0, 0, 0.3885], ["Ba", "3a", 0, 0, 0], ["Sb", "6c", 0, 0, 0.2669]], "relaxed_in": "r²SCAN+rVV10", "starting_structure": "a calculated one from the Alexandria database"}, "ground_state": {"method": "r²SCAN+rVV10", "program": "our DFT code", "energy_above_hull_meV_per_atom": 24, "magnetic_order": "none"}, "notes_on_the_results": {"notes": ["The highest energy at which Rb 4p holds most of the states is −12.11 eV, and the next band begins 4.05 eV above that. The highest energy at which Ba 5p holds most of the states is −13.56 eV, and the next band begins 0.95 eV above that.", "The rest of the states lies in shells that aren't named, such as most elements' outer s, or in no orbital, as between the atoms. At the conduction-band bottom it is so large that the named shells are a poor description. Most metals' empty p shells aren't projected on, so their neighbours' counts and shares take in part of that weight."]}, "run_times": {"this_property": ["Our DFT code, r²SCAN+rVV10 single point with density of states, 2 runs (7 atoms, 6×6×6 k-mesh, 12×12×12 k-mesh for the density of states): 29 s each on 16 vCPUs (Intel Xeon).", "Of these, the runs added for the analysis of the shells (methods run: r²SCAN+rVV10) used 7.7 vCPU-minutes.", "Of these, the runs added for the analysis of the band edges (methods run: r²SCAN+rVV10) used 7.7 vCPU-minutes.", "A calculation may also rest on runs that weren't added for it."]}}